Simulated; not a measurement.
{"reaction": "WOCl4 → WOCl3 + Cl", "what": "Loss of Cl from tetrachlorooxotungsten as a radical, in the gas", "about": "Each species is calculated as one uncharged molecule in vacuum, in its lowest form found, whatever its form in a real solid, liquid or vapour. Molecules are chosen to fill series, and some have never been made.", "series": ["Loss of X from W(O)X4 as a radical, in the gas"], "method": {"program": "The DFT code, in Gaussian basis sets, with all electrons and scalar relativity (X2C).", "structures": "Shapes, conformers and spins were searched with the learned potential OrbMol-v2. The lowest few of each spin were then relaxed in PBE0-D3(BJ), which also gave the harmonic vibrations. That used x2c-TZVPPall on C and H, and the energies' basis on other atoms.", "energies": "Single points on those structures, each with a search for lower electronic states, in x2c-TZVPPall (quadruple zeta from K on) with added diffuse functions, and with no counterpoise correction. Open shells are unrestricted, and so is a singlet where that lowers it. Each species has the spin that is lowest in ωB97M-V, which is the main method. ωB97M(2) is a double hybrid. Its second-order term can fail badly for a partly filled d shell, above all in the first row.", "CCSD(T)": "On restricted Hartree–Fock orbitals, in x2c-TZVPPall, plus MP2's change on going to x2c-QZVPPall with added diffuse functions. Hf to Hg instead have cc-pwCVTZ-PP and cc-pwCVQZ-PP, with core potentials. The valence is correlated, with any shells just under it, and the rest is frozen. It isn't extrapolated to a complete basis.", "thermal_terms": "An ideal gas at 1 bar, of rigid rotors with PBE0-D3(BJ)'s unscaled harmonic vibrations. The entropy of modes under about 100 cm⁻¹ is damped by Grimme's formula. Only one conformer counts, so entropies and free energies of floppy molecules are rough. All the methods share these terms, and the spin–orbit shift.", "charges_and_bond_orders": "Intrinsic charges and spin populations come from the DFT code's own form of intrinsic atomic orbitals, and bond orders are Wiberg–Mayer indices in similar orbitals.", "spin_orbit_coupling": "Its shift is that of self-consistent two-component PBE0, in a triple-zeta basis with spin–orbit core potentials on heavy atoms. A light degenerate radical has its first-order lowering instead, and a free F, Cl or Br atom has its hydride's shift plus that lowering (an atom's from the DFT code's built-in PBE atom)."}, "check_against_measurements": "On 30 measured transition metals' bond enthalpies (nearly all to F, Cl or methyl, and none of them to Zr or Hf), ωB97M-V is off by a mean of 18 kJ/mol (4.8%), and passes the marks that were set beforehand. Its changes between like molecules are 23% off, and 47 of the 49 clear ones have the right sign. The other methods' mean errors are PBE0-D3(BJ) 3.7%, r²SCAN-D4 6.2%, ωB97M(2) 5.3%, CCSD(T) 3.8% on 25. CCSD(T)'s leaves out 1 case with a free Cu atom or opposed spins, withheld by a rule made after this check showed that such values can be far off.", "check_of_the_search": "Of 139 random reactions that were searched again, with 2.5 times the effort and other random starts, 0 of 263 species and 2 of 32 saddles came out over 4 kJ/mol lower. The largest fall in a barrier was 41 kJ/mol (13%). The reaction enthalpies moved by a mean of 0.1 kJ/mol (0.04%). That leaves out 1 whose repeat hadn't ended.", "products_less_reactants": {"enthalpy_at_298_K_kJ_per_mol": {"ωB97M-V": 269.1, "PBE0-D3(BJ)": 286.5, "r²SCAN-D4": 306.3, "ωB97M(2)": 284.6, "CCSD(T)": 275.6}, "agreement": "The 5 values agree on its sign. They span 37 kJ/mol, or 14% of ωB97M-V's.", "its_parts_kJ_per_mol": {"ωB97M-V electronic energy": 279.0, "spin–orbit shift": -7.4, "PBE0-D3(BJ) zero-point energy": -5.6, "heating to 298 K": 3.1}, "PBE0-D3(BJ)_entropy_at_298_K_J_per_mol_K": 162, "ωB97M-V_Gibbs_energy_at_1_bar_kJ_per_mol": {"298 K": 221, "500 K": 189, "700 K": 157}, "D3(BJ)_dispersion's_part_of_PBE0's_value_kJ_per_mol": 9.3}, "the_broken_bond_in_PBE0-D3(BJ)": {"ligand": "Cl", "distances_Å": {"W–Cl": 2.282}, "bond_order": 0.89, "relaxed_force_constant_N_per_m": 235, "ligand's_intrinsic_charge_e": -0.28, "ligand's_Bader_charge_e": -0.48, "electronic_energy_to_part_the_unrelaxed_fragments_kJ_per_mol": 379, "their_relaxation_afterwards_kJ_per_mol": {"the rest": -82, "the ligand": 0}}, "ceilings_on_the_rate": {"method": "A rough ceiling, as no path was searched: the equilibrium constant, times the rate at which the two products would rejoin if every collision of hard spheres 5 Å across did so, and at most kT/h. A barrier to rejoining, a change of spin or the need to line up makes the real rate lower, perhaps by powers of ten. It's the forward rate alone, in the high-pressure limit, so a small molecule at a reactor's pressure can be far slower, and a surface far faster. The rates aren't checked against measurements, and an error of 10 kJ/mol changes one 8-fold at 300 °C. The methods share their entropies, whose error can be tenfold too, and isn't in the spread.", "200 °C": {"log10_of_the_rate_per_s": {"ωB97M-V": -11.5, "PBE0-D3(BJ)": -13.4, "r²SCAN-D4": -15.6, "ωB97M(2)": -13.2, "CCSD(T)": -12.2}, "spread_across_methods_in_powers_of_ten": 4.1, "in_ωB97M-V": {"set_by": "the products' parting", "ΔH_kJ_per_mol": 269, "log10_of_the_prefactor_of_exp(−ΔH/RT)_per_s": 18.2}}, "300 °C": {"log10_of_the_rate_per_s": {"ωB97M-V": -6.4, "PBE0-D3(BJ)": -7.9, "r²SCAN-D4": -9.7, "ωB97M(2)": -7.8, "CCSD(T)": -7.0}, "spread_across_methods_in_powers_of_ten": 3.4, "in_ωB97M-V": {"set_by": "the products' parting", "ΔH_kJ_per_mol": 269, "log10_of_the_prefactor_of_exp(−ΔH/RT)_per_s": 18.2}}, "400 °C": {"log10_of_the_rate_per_s": {"ωB97M-V": -2.8, "PBE0-D3(BJ)": -4.1, "r²SCAN-D4": -5.7, "ωB97M(2)": -4.0, "CCSD(T)": -3.3}, "spread_across_methods_in_powers_of_ten": 2.9, "in_ωB97M-V": {"set_by": "the products' parting", "ΔH_kJ_per_mol": 269, "log10_of_the_prefactor_of_exp(−ΔH/RT)_per_s": 18.1}}}, "species": [{"species": "WOCl4", "name": "tetrachlorooxotungsten", "formula": "Cl4OW", "spin": "singlet", "starts_relaxed": {"by the learned potential": 16, "by DFT, until clearly higher": 3}, "in_PBE0-D3(BJ)": {"bonds_to_the_centre": [{"ligand": "O", "count": 1, "distances_Å": {"W–O": 1.662}, "bond_order": 1.98, "relaxed_force_constant_N_per_m": 1019, "ligand's_intrinsic_charge_e": -0.4}, {"ligand": "Cl", "count": 4, "distances_Å": {"W–Cl": 2.281}, "bond_order": 0.89, "relaxed_force_constant_N_per_m": 235, "ligand's_intrinsic_charge_e": -0.28}], "angles_degrees": {"Cl–W–Cl": [87, 152], "Cl–W–O": [104]}, "centre's_charge_e": {"intrinsic": 1.54, "Bader": 2.67}, "dipole_moment_D": 0.58, "highest_filled_level_eV": -8.94, "orbital_gap_eV": 4.01, "zero_point_energy_kJ_per_mol": 23.2, "entropy_at_298_K_J_per_mol_K": 383, "strongest_harmonic_infrared_bands_[cm⁻¹,km/mol]": [[154, 31], [264, 3], [391, 299], [411, 6], [1092, 89]], "atoms_Å": "W 0.000 0.000 0.000; O -0.677 -0.722 1.335; Cl -1.793 0.533 -1.306; Cl 0.365 -1.734 -1.436; Cl 2.242 -0.050 0.422; Cl 0.086 2.213 0.551"}}, {"species": "WOCl3", "name": "trichlorooxotungsten", "formula": "Cl3OW", "spin": "doublet", "⟨S²⟩_in_ωB97M-V": 0.754, "starts_relaxed": {"by the learned potential": 16, "by DFT, until clearly higher": 5}, "in_PBE0-D3(BJ)": {"bonds_to_the_centre": [{"ligand": "O", "count": 1, "distances_Å": {"W–O": 1.671}, "bond_order": 1.97, "relaxed_force_constant_N_per_m": 972, "ligand's_intrinsic_charge_e": -0.48}, {"ligand": "Cl", "count": 3, "distances_Å": {"W–Cl": 2.245}, "bond_order": 0.93, "relaxed_force_constant_N_per_m": 284, "ligand's_intrinsic_charge_e": -0.32}], "angles_degrees": {"Cl–W–Cl": [97, 113], "Cl–W–O": [108, 117]}, "centre's_charge_e": {"intrinsic": 1.4, "Bader": 2.34}, "centre's_intrinsic_spin_population": 0.85, "dipole_moment_D": 1.32, "highest_filled_level_eV": -6.5, "orbital_gap_eV": 2.83, "zero_point_energy_kJ_per_mol": 17.6, "entropy_at_298_K_J_per_mol_K": 380, "strongest_harmonic_infrared_bands_[cm⁻¹,km/mol]": [[130, 10], [228, 1], [405, 73], [421, 86], [1070, 138]], "atoms_Å": "W 0.000 0.000 0.000; O 0.655 -1.302 -0.817; Cl 1.043 1.975 -0.220; Cl -0.268 -0.604 2.155; Cl -2.189 0.111 -0.522"}}, {"species": "Cl", "name": "chlorine atom", "formula": "Cl", "smiles": "[Cl]", "spin": "doublet", "⟨S²⟩_in_ωB97M-V": 0.752}], "run_times": ["search over shapes, conformers and spins, with the learned potential OrbMol-v2, 2 runs (5 to 6 atoms): 16 to 18 s each on 4 vCPUs (AMD EPYC).", "PBE0-D3(BJ) relaxations and vibrations, in the DFT code, 3 runs (1 to 6 atoms): 5 to 1,259 s each on 4 vCPUs (AMD EPYC, Intel Xeon).", "single points in four functionals, with PBE0's charges and bond orders, in the DFT code, 3 runs (1 to 6 atoms): 7 to 104 s each on 4 vCPUs (AMD EPYC, Intel Xeon).", "PBE0 single points without and with spin–orbit coupling, in the DFT code, 3 runs (2 to 6 atoms): 3 to 34 s each on 4 vCPUs (AMD EPYC).", "CCSD(T) in a triple-zeta basis, and MP2 in a quadruple-zeta one, in the DFT code, 2 runs (5 to 6 atoms): 43 to 198 s each on 16 vCPUs (AMD EPYC).", "CCSD(T) in a triple-zeta basis, and MP2 in a quadruple-zeta one, in the DFT code (1 atoms): 4 s on 4 vCPUs (AMD EPYC).", "PBE0-D3(BJ) single points of the two unrelaxed fragments, in the DFT code (5 atoms): 12 s on 4 vCPUs (AMD EPYC)."]}